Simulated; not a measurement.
{"formula": "ErRhB4", "space_group": "Pbam", "property": "orbital make-up of the electronic states", "method": {"name": "r²SCAN, with Löwdin's projections of the states", "program": "our DFT code", "known_error": "In our tests on 61 crystals, our DFT code and VASP agreed within 0.05 eV on a centre and 1 point on a share nine times in ten, but another choice of orbitals often changes a share by 10 to 60% of itself, and typically moves a centre by 0.1 eV, or by 0.3 for an early metal's d and 0.7 for a metal's p."}, "notes": ["Our DFT code projects the states on free atoms' orbitals, made orthogonal by Löwdin's method, and our own script averages over energy, so counts and shares are approximate.", "A shell's centre is the mean energy of the middle 80% of its filled states, over all its element's atoms, and its marks are the means around their 10% and 90% points. Its count includes its share of the bonds, so a formally empty shell has one too.", "Energies are from the Fermi level, and states are counted down to −12 eV, or −17 for Er 5d and B 2p. A shell may have gaps between its marks, so its centre is a mean and needn't be a level. Weight in a distant band can pull a mark far out, and the centre too.", "Densities of states are of both spins, and are converged to about 5%, except beside narrow peaks and in dips. Those at the Fermi level are averaged over about 0.1 eV, so beside a steep edge they take in its tail.", "The rest of the states lies in shells that aren't named, such as most elements' outer s, or in no orbital, as between the atoms. Most metals' empty p shells aren't projected on, so their neighbours' counts and shares take in part of that weight.", "The d shell of Er is wide enough to take in part of the neighbours' states, so its weight in the filled states and at the Fermi level can be too high.", "The remaining notes are on the crystal's structure and ground state.", "Er is calculated as trivalent, with its 4f electrons held in the core, so their moment and levels are left out. Its PAW file is pslibrary's, regenerated with an added f projector that was set by agreement with VASP."], "structure": {"cell": {"a": 5.923, "b": 11.484, "c": 3.532}, "sites": [["Er", "4g", 0.1313, 0.1488, 0], ["Rh", "4g", 0.1425, 0.4053, 0], ["B", "4h", 0.0222, 0.6929, 0.5], ["B", "4h", 0.1126, 0.5471, 0.5], ["B", "4h", 0.1359, 0.9695, 0.5], ["B", "4h", 0.2094, 0.8128, 0.5]], "relaxed_in": "r²SCAN", "starting_structure": "a calculated one from the Materials Project"}, "values": {"filled_shells": {"Er 5d": {"electrons_per_atom": 2.0, "centre_eV": -4.6, "lower_mark_eV": -10.3, "upper_mark_eV": -1.3}, "Rh 4d": {"electrons_per_atom": 7.9, "centre_eV": -3.98, "lower_mark_eV": -7.1, "upper_mark_eV": -1.5}, "B 2p": {"electrons_per_atom": 2.5, "centre_eV": -4.94, "lower_mark_eV": -9.8, "upper_mark_eV": -1.7}}, "states_at_the_fermi_level_per_eV_per_atom": 0.22, "mean_states_per_eV_per_atom_in_ranges_from_the_fermi_level": {"−1.5 to 0 eV": 0.19, "−0.3 to 0 eV": 0.21, "0 to 0.3 eV": 0.23, "0 to 1.5 eV": 0.28}, "shares_at_the_fermi_level_percent": {"B 2p": 40, "Rh 4d": 36, "Er 5d": 19, "the rest": 5}, "states_at_the_fermi_level_per_eV_per_atom_of_its_element": {"Er 5d": 0.24, "Rh 4d": 0.46, "B 2p": 0.13}}, "ground_state": {"method": "r²SCAN", "program": "our DFT code", "energy_above_hull_meV_per_atom": 0, "magnetic_order_without_4f_moments": "none"}, "notes_on_the_results": {"notes": ["Within 1.5 eV of the Fermi level the density of states, per eV and atom and averaged over about 0.1 eV, is highest (0.36) at +1.00 eV. Within 1.5 eV of the Fermi level it is lowest (0.11) at −1.00 eV."]}, "run_times": {"this_property": ["Our DFT code, r²SCAN single point with density of states (24 atoms, 180 k-points, 1,254-point k-mesh for the density of states): 52 s on 16 vCPUs (AMD EPYC)."]}}